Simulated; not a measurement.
{"formula": "FePO4", "space_group": "P6_3mc", "property": "refractive index and optical absorption", "method": {"name": "r²SCAN+U by independent particles, moved to HSE06's gap, without excitons, local fields, phonons or spin–orbit coupling", "program": "dft", "known_error": "We have no test on magnets, and in our tests on 54 other crystals with direct gaps over 1.2 eV, it missed the refractive index measured below the gap by 3% on average."}, "notes": ["In a magnet one shift for all transitions is crude, and those within an ion's own shell, which colour many such crystals, are missing.", "The onsets share the error of HSE06's gap. In our tests on 44 magnetic insulators of 3d metals, HSE06 missed the measured gap, mostly an edge of absorption, by 0.7 eV on average, and was usually too wide.", "The remaining notes are on the crystal's structure and ground state.", "In our tests on oxides, the gap in r²SCAN with a U missed measured ones by 0.5 eV on average, and was about as often too wide as too narrow.", "r²SCAN+U can choose the wrong magnetic order, or give one to a crystal that really has none."], "caution": "Some of these results are doubtful; see the notes after them.", "structure": {"cell": {"a": 5.516, "c": 8.986}, "sites": [["Fe", "2b", "1/3", "2/3", 0], ["P", "2b", "1/3", "2/3", 0.3756], ["O", "2b", "1/3", "2/3", 0.2059], ["O", "6c", 0.4838, 0.5162, 0.4321]], "relaxed_in": "r²SCAN+U (U = 2.5 eV on Fe)", "starting_structure": "a calculated one from the Alexandria database"}, "values": {"refractive_index_at_long_wavelengths": 1.54, "electronic_permittivity": 2.38, "refractive_index_at_589_nm": 1.58, "birefringence_at_long_wavelengths": 0.002, "birefringence_at_589_nm": 0.002, "abbe_number": 18, "onset_of_direct_absorption_at_1_per_μm_eV": 4.25, "onset_above_band_gap_eV": 0.0, "onset_of_direct_absorption_at_10_per_μm_eV": 4.33, "direct_absorption_at_589_nm_per_μm": 0, "efficiency_of_an_ideal_solar_cell_0.5_μm_thick_by_direct_absorption_percent": 0.0}, "measured": ["Measured on FePO4 (phase not stated): refractive index 1.77 (at 589 nm, greatest principal value).", "Measured on FePO4 (heterosite, Pnma): refractive index 1.89 (at 589 nm, middle principal value, natural mineral, may contain Mn).", "Measured on FePO4 (heterosite, Pnma): refractive index 1.86 (at 589 nm, least principal value, natural mineral, may contain Mn)."], "ground_state": {"method": "r²SCAN+U", "program": "dft", "energy_above_hull_meV_per_atom": 53, "magnetic_order": "antiferromagnetic"}, "notes_on_the_results": {"notes": ["Every transition is moved up by 1.17 eV, which makes the least direct gap 4.25 eV, as in HSE06. That is also its band gap.", "The transition across r²SCAN+U's least direct gap is weak: its Kane energy 2|p|²/m is 0.31 eV, as a mean over polarisations (0.47 across c and 0.00 along c). No transition at that point up to 3.0 eV higher has a mean Kane energy of 1 eV. But absorption is strong just above that gap, so the transition across the least direct gap doesn't describe the edge.", "Some polarisation reaches 1 per μm at 4.25 eV, and at 4.41 eV all of them do, a spread of 0.15 eV. By axis, it is first reached at 4.25 eV across c and 4.28 eV along c.", "Up to 11 eV, the mean ε₂, smoothed by 0.1 eV, has peaks of 3.1 at 4.6 eV, 2.6 at 5.1 eV, 1.3 at 7.0 eV and 1.4 at 10.7 eV.", "The order of its spins splits polarisations that the given structure makes alike, so the spread of the onsets is unsure, and the birefringence may owe something to that order.", "The remaining notes are on the crystal's structure and ground state.", "The crystal lies 53 meV per atom above another structure of this formula, one from the Materials Project in space group P-1.", "Another structure of this formula, a measured one (COD 1518115) in space group P3_121, lies 36 meV per atom below the crystal."]}, "run_times": {"this_property": ["HSE06 single point with band energies (24 atoms, 18 k-points, bands at 7 k-points, spin-polarised): 2.3 min on 16 vCPUs (Intel Xeon).", "r²SCAN+U single point with independent-particle optics (24 atoms, 120 k-points, 202 bands, k·p interpolation between the k-points, spin-polarised): 3.9 min on 16 vCPUs (Intel Xeon).", "r²SCAN+U single point with independent-particle optics (24 atoms, 120 k-points, 1 k-point for the optics, 64 empty bands, spin-polarised): 3.5 min on 16 vCPUs (Intel Xeon).", "Together these used 2.6 vCPU-hours."]}}